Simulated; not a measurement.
{"formula": "Ca2Ge", "space_group": "Pnma", "property": "the gap in a hybrid made for molecules, with unscreened exchange at long range", "method": {"name": "a long-range corrected hybrid, starting from the crystal as relaxed in r²SCAN", "program": "dft", "settings": {"hybrid": "CAM-B3LYP"}, "run_in": "CAM-B3LYP", "as_run": ["The DFT code calculated the crystal as relaxed in r²SCAN, with no atom moved, in CAM-B3LYP, which has 19% exact exchange at short range and 65% at long range, with parameters fitted to molecules."], "in_general": "CAM-B3LYP (Yanai et al., 2004) and LC-ωPBE (Vydrov and Scuseria, 2006) lack a crystal's screening. Spin–orbit coupling and zero-point motion are left out. Allowing for those, in our tests CAM-B3LYP's gaps were 1 to 3 eV too wide in semiconductors and main-group oxides, and LC-ωPBE's 4 to 5, reaching 5 and 7 with partly filled d shells. CAM-B3LYP was within about 1 eV in alkali halides and alkaline-earth fluorides. The DFT code gives the levels and the moments. Our own scripts find the band edges, taking levels between the k-mesh's points from a like hybrid of shorter range.", "caveats": ["This is the usual orthorhombic Ca₂Ge. A hexagonal structure has also been reported, whose bonds are implausible."]}, "notes": ["The DFT code calculated the crystal as relaxed in r²SCAN, with no atom moved, in CAM-B3LYP, which has 19% exact exchange at short range and 65% at long range, with parameters fitted to molecules."], "structure": {"cell": {"a": 7.654, "b": 4.832, "c": 9.015}, "sites": [["Ca", "4c", 0.0188, 0.25, 0.1768], ["Ca", "4c", 0.1531, 0.25, 0.5757], ["Ge", "4c", 0.2536, 0.25, 0.8966]], "relaxed_in": "r²SCAN", "starting_structure": "a calculated one from the Materials Project"}, "values": {"band_gap_by_CAM-B3LYP_in_eV": 3.03}, "notes_on_the_results": {"notes": ["Band gap (CAM-B3LYP): 3.03 eV, direct, at Γ. r²SCAN's own gap is 0.60 eV, and direct."]}, "run_times": {"this_calculation": ["CAM-B3LYP single point (12 atoms, 54 k-points): 62 s on 16 vCPUs (AMD EPYC).", "The DFT code, double-range-separated hybrid single point with band energies (12 atoms, 54 k-points, bands at 6 k-points): 2.9 min on 16 vCPUs (AMD EPYC).", "Together these used 63 vCPU-minutes."]}}